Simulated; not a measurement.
{"case": "Cl as an interstitial at the interface of NiSi(010) on Si(001)", "method": "The results below are calculated by density functional theory, and not measured. Each follows the name of its functional. The learned potential PET-MAD relaxed 307 starting structures. From its lowest, the roomiest holes and displacements of the best, r²SCAN in our DFT code (PAW, 500 eV, Gaussian smearing of 0.1 eV) relaxed 37 to 0.02 eV/Å on a shifted 3×3 k-mesh, and gave the listed sites' values on 6×6. The slab has a dipole correction. Its two ends are held, at the distance that PET-MAD's relaxation or else the clean cell gave, unless r²SCAN's stress across it was over 0.3 GPa and so reset that. HSE06, also in our DFT code, ran on the whole cell at r²SCAN's structures. Its value is its difference from r²SCAN on 4×4, added to r²SCAN's. Taking that on 3×3 instead moves the energies and shifts that are given by up to 0.05 eV. For 2 of HSE06's sites our DFT code warned that a state with a gap or unpaired electrons might lie lower, which wasn't pursued. Band edges are the bulk crystal's in the same functional, placed in the cell by the potential at its atoms. For the lower density, each region's lowest site, and any undistorted rival of a distorted one, were relaxed again by r²SCAN in a wider cell, with spin where they had it and values on 3×3. So were other listed sites of the main sites' sort, lowest first, for as long as the small cell put one over 0.1 eV under the wider cell's lowest so far, but for any that our test marks as bonding across the cell. The meshes leave a change of under about 0.03 eV between the densities unresolved. A site has spin only where a moment is given. Nothing has spin–orbit coupling.", "check_against_measurements": "This method failed its check against measurements: r²SCAN missed 14 segregation and partition energies at silicides and germanides by 0.46 eV (root mean square), against 0.28 eV for guessing zero, though nearly all of those rest on one study each and about half weren't at equilibrium. Its shifts at the lowest site missed 22 measured changes in the effective barrier, mostly at unknown densities of dopant, by 0.26 eV, against 0.29 eV for guessing no change, and had the right sign for only 11 of the 15 that were 0.1 eV or more. No measurement tested the segregation energy from the semiconductor's interior, which site is lowest, the barriers themselves, or any value in HSE06 or at the lower density.", "numerical_checks": "In 24 cases at contacts, r²SCAN single points in VASP came within 0.08 eV of our DFT code's for one segregation energy each and any shift, and a finer k-mesh moved those by up to 0.04 eV. A longer search found no lower site for that energy but for a form of Se in Si that only a dense sheet can take. A slab thinner by a fifth moved four dopants' energies at one contact by up to 0.07 eV from the semiconductor's interior and 0.13 eV from the metal's.", "limits": "This is one ordered interface at 0 K, with one dopant atom in each cell. It has no steps, dislocations, vacancies, clusters or second phases, which can dominate a real sample, and nothing tests whether so much of the dopant would dissolve.", "interface": "Calculated figures here are r²SCAN's, unless another method is named. NiSi (MnP type, space group Pnma, with a = 5.11, b = 3.35 and c = 5.57 Å before straining) is laid with its (010) face on Si(001), and its [0 0 1] direction along the semiconductor's [1 0 0]. The semiconductor has r²SCAN's own lattice, and the contact is strained to fit it, by −2.2% along that direction and +6.6% across it. This orientation was picked because it fits a small cell, and needn't be the one in which a real film grows. The Si ends in a plane of 4 Si. The next plane has 2 Si, and the one over it 4 Ni and 4 Si. At the interface, 2 Si lie off the contact's own sites, and are counted with it. The bonds from the semiconductor to the contact, up to 1.2 times the sum of the covalent radii, are 6 Si–Ni of 2.38 to 2.42 Å and 4 Si–Si of 2.37 to 2.39 Å. The slab has 29 Å of the semiconductor under 16 Å of the contact. The contact's far face is held on the strained crystal's sites, and is bare. Hydrogen closes every bond of the semiconductor's far face. The learned potential PET-MAD searched over where each crystal ends and how the two lie, with single atoms of Ni and Si added or removed, and r²SCAN relaxed 10 of its lowest structures. The lowest of those was taken. Short anneals with that potential then found no lower arrangement of the same atoms. The search may have missed a lower structure, and kept only abrupt ones, so any mixing or further reaction of the two crystals is left out. The structure wasn't compared with a measured one.", "definitions": "The segregation energy is that of the cell with Cl on the lowest site found at the interface, less that with it on the lowest found in one side's interior, both as an interstitial. It is negative where the dopant prefers the interface, which reaches from about 3.8 Å under the boundary to 4.1 Å over it. The boundary is the height at which Si, below, meets NiSi. The energies in sites count from that lowest site at the interface. Every cell is neutral and has one dopant, so in an interior too the dopants form a sheet. Its carriers can pass to the other side, 1 to 2 nm away, so that reference isn't a bulk crystal's at a set Fermi level. The shift is the doped cell's barrier for electrons less the clean cell's, from the electrostatic potential at the deep atoms of each side, so that it includes any band bending in the first 1 to 2 nm. The barrier for holes changes by as much the other way. A barrier lies between the Fermi level and a band edge of bulk Si, and is negative where the Fermi level is in that band. Cl was also tried in place of Ni or Si, with DFT only where the potential put that near the lowest. Sites that replace different atoms are compared at the chemical potentials that the crystals Si and NiSi set.", "warnings": ["Some of these results are doubtful; see the notes after them."], "dopant_density_in_1e14_per_cm2": 1.69, "segregation_energy_eV": {"from the interior of Si": {"r2SCAN": null, "HSE06": null}, "from the interior of NiSi": {"r2SCAN": null, "HSE06": null}}, "electron_barrier_shift_eV": {"r2SCAN": null, "HSE06": null}, "lowest_site_at_the_interface": {"relaxed_in": "r2SCAN", "place": "the interface", "sort": "as an interstitial", "height_over_the_boundary_A": -1.3, "neighbours": "1 Si at 2.21 Å", "an_atom_beside_it_bonds_to_one_beside_its_copy_in_the_next_cell": true, "largest_move_of_another_atom_A": 1.1}, "partition_energy_eV": {"inside NiSi less inside Si": {"r2SCAN": 1.54, "HSE06": 1.84}}, "barriers_eV": {"r2SCAN": {"clean": {"for electrons": 0.51, "for holes": 0.27}}, "HSE06": {"clean": {"for electrons": 0.69, "for holes": 0.46}}}, "at_a_lower_density_in_r2SCAN": {"dopant_density_in_1e14_per_cm2": 0.84, "segregation_energy_eV": {"from the interior of Si": -1.74, "from the interior of NiSi": -3.38}, "electron_barrier_shift_eV": -0.07, "neighbours_at_the_interface": "1 Si at 2.14 Å and 1 Ni at 2.25 Å"}, "over_all_sorts_of_site_in_r2SCAN": {"lowest_sort": {"at the interface": "in place of Si", "inside Si": "as an interstitial", "inside NiSi": "in place of Si"}, "segregation_energy_eV": {"from the interior of Si": -2.19, "from the interior of NiSi": -2.08}, "electron_barrier_shift_eV": -0.35}, "sites": [{"relaxed_in": "r2SCAN", "place": "the interior of Si", "sort": "as an interstitial", "height_over_the_boundary_A": -16.7, "neighbours": "2 Si at 2.17 to 2.18 Å", "largest_move_of_another_atom_A": 0.8, "counts_as_the_interface": false, "energy_eV": {"r2SCAN": 2.08, "HSE06": 2.01}, "raises_the_upper_ends_levels_against_the_lowers_by_eV": {"r2SCAN": 0.57}}, {"relaxed_in": "r2SCAN", "place": "the interior of Si", "sort": "as an interstitial", "height_over_the_boundary_A": -15.3, "neighbours": "2 Si at 2.17 to 2.18 Å", "largest_move_of_another_atom_A": 0.8, "counts_as_the_interface": false, "energy_eV": {"r2SCAN": 2.09}, "raises_the_upper_ends_levels_against_the_lowers_by_eV": {"r2SCAN": 0.58}}, {"relaxed_in": "r2SCAN", "place": "the interface", "sort": "as an interstitial", "height_over_the_boundary_A": -2.6, "neighbours": "2 Si at 2.12 to 2.29 Å", "largest_move_of_another_atom_A": 0.8, "counts_as_the_interface": true, "energy_eV": {"r2SCAN": 1.08}, "electron_barrier_shift_eV": {"r2SCAN": -0.36}}, {"relaxed_in": "r2SCAN", "place": "the second atomic layer of Si", "sort": "in place of Si", "height_over_the_boundary_A": -2.2, "neighbours": "2 Si at 2.29 to 2.49 Å", "replaces_atom": 85, "moved_off_that_site_A": 0.6, "largest_move_of_another_atom_A": 0.9, "counts_as_the_interface": true, "energy_eV": {"r2SCAN": -0.11, "HSE06": 0.05}, "electron_barrier_shift_eV": {"r2SCAN": -0.35, "HSE06": -0.43}}, {"relaxed_in": "r2SCAN", "place": "the interface", "sort": "as an interstitial", "height_over_the_boundary_A": -1.6, "neighbours": "2 Si at 2.21 to 2.24 Å", "largest_move_of_another_atom_A": 0.9, "counts_as_the_interface": true, "energy_eV": {"r2SCAN": 0.99}, "electron_barrier_shift_eV": {"r2SCAN": -0.06}}, {"relaxed_in": "r2SCAN", "place": "the interface", "sort": "as an interstitial", "height_over_the_boundary_A": -1.3, "neighbours": "1 Si at 2.21 Å", "an_atom_beside_it_bonds_to_one_beside_its_copy_in_the_next_cell": true, "largest_move_of_another_atom_A": 1.1, "counts_as_the_interface": true, "energy_eV": {"r2SCAN": 0.0, "HSE06": 0.0}, "electron_barrier_shift_eV": {"r2SCAN": null, "HSE06": null}}, {"relaxed_in": "r2SCAN", "place": "the interface", "sort": "as an interstitial", "height_over_the_boundary_A": -0.3, "neighbours": "2 Si at 2.20 to 2.52 Å and 1 Ni at 2.28 Å", "largest_move_of_another_atom_A": 1.1, "counts_as_the_interface": true, "energy_eV": {"r2SCAN": 0.21}, "electron_barrier_shift_eV": {"r2SCAN": -0.18}}, {"relaxed_in": "r2SCAN", "place": "the first atomic layer of NiSi", "sort": "in place of Si", "height_over_the_boundary_A": 0.2, "neighbours": "1 Si at 2.20 Å and 1 Ni at 2.40 Å", "replaces_atom": 103, "moved_off_that_site_A": 0.6, "counts_as_the_interface": true, "energy_eV": {"r2SCAN": -0.08}, "electron_barrier_shift_eV": {"r2SCAN": 0.03}}, {"relaxed_in": "r2SCAN", "place": "the interior of NiSi", "sort": "in place of Si", "height_over_the_boundary_A": 8.1, "neighbours": "6 Ni at 2.30 to 2.60 Å", "replaces_atom": 135, "counts_as_the_interface": false, "energy_eV": {"r2SCAN": 1.98}}, {"relaxed_in": "r2SCAN", "place": "the interior of NiSi", "sort": "in place of Si", "height_over_the_boundary_A": 8.1, "neighbours": "6 Ni at 2.28 to 2.55 Å", "replaces_atom": 138, "counts_as_the_interface": false, "energy_eV": {"r2SCAN": 2.02}}, {"relaxed_in": "r2SCAN", "place": "the interior of NiSi", "sort": "as an interstitial", "height_over_the_boundary_A": 8.1, "neighbours": "1 Si at 2.18 Å and 2 Ni at 2.22 to 2.23 Å", "largest_move_of_another_atom_A": 2.1, "counts_as_the_interface": false, "energy_eV": {"r2SCAN": 3.62, "HSE06": 3.85}}, {"relaxed_in": "r2SCAN", "place": "the interior of NiSi", "sort": "as an interstitial", "height_over_the_boundary_A": 8.1, "neighbours": "1 Ni at 2.21 Å and 2 Si at 2.31 to 2.34 Å", "largest_move_of_another_atom_A": 2.0, "counts_as_the_interface": false, "energy_eV": {"r2SCAN": 3.64}}], "change_in_an_electrons_potential_energy": {"about": "In r²SCAN, with the dopant on that lowest site: the median over the other atoms in slices of 4 Å, against the deep atoms of Si.", "height_over_the_boundary_A": [-29, -26, -22, -18, -14, -10, -6, -2, 2, 6, 10, 14, 16], "eV": [0.0, 0.0, 0.0, 0.0, 0.0, 0.0, 0.0, -0.11, -0.09, -0.11, -0.13, -0.14, -0.14]}, "why_null": ["For r²SCAN's segregation energy from Si, HSE06's segregation energy from Si, r²SCAN's segregation energy from NiSi, HSE06's segregation energy from NiSi, r²SCAN's shift, HSE06's shift and a shift in sites: a site's form may exist only in a dense sheet, and no wider cell bore it out."], "structures": {"about": "Cartesian positions in Å, both relaxed in r²SCAN. The doped one has the lowest site at the interface, and began from PET-MAD's relaxed structure. Atoms count from 1.", "cell": [[7.6993, 0.0, 0.0], [0.0, 7.6993, 0.0], [0.0, 0.0, 59.3897]], "boundary_z": 36.74, "held_atoms": [1, 2, 9, 10, 17, 18, 25, 26, 33, 34, 35, 36, 37, 38, 39, 40, 147, 148, 149, 150, 151, 152, 153, 154, 171, 172, 173, 174, 175, 176, 177, 178], "clean": ["Si 3.556 3.858 7.799", "Si 3.904 5.784 9.083", "Si 5.825 1.932 10.444", "Si 5.786 3.856 11.804", "Si 0.011 0.006 13.166", "Si 0.012 1.930 14.528", "Si 1.937 5.778 15.891", "Si 1.935 0.003 17.253", "Si 3.557 0.009 7.796", "Si 3.905 1.933 9.083", "Si 5.825 5.782 10.444", "Si 5.786 0.007 11.805", "Si 0.011 3.855 13.166", "Si 0.012 5.779 14.528", "Si 1.937 1.929 15.890", "Si 1.935 3.853 17.253", "Si 7.407 3.858 7.796", "Si 0.055 5.782 9.083", "Si 1.975 1.932 10.444", "Si 1.937 3.856 11.805", "Si 3.861 0.006 13.166", "Si 3.862 1.930 14.528", "Si 5.786 5.778 15.890", "Si 5.784 0.003 17.253", "Si 7.406 0.008 7.799", "Si 0.055 1.934 9.083", "Si 1.975 5.782 10.444", "Si 1.936 0.007 11.805", "Si 3.861 3.855 13.166", "Si 3.862 5.780 14.528", "Si 5.786 1.929 15.891", "Si 5.784 3.853 17.253", "H 2.082 3.857 7.602", "H 4.118 3.859 6.424", "H 2.084 0.009 7.591", "H 4.127 0.008 6.425", "H 0.279 3.859 6.425", "H 5.935 3.858 7.588", "H 5.932 0.008 7.600", "H 0.270 0.008 6.425", "Si 3.859 3.852 18.615", "Si 3.857 5.776 19.977", "Si 5.782 1.925 21.340", "Si 5.781 3.850 22.701", "Si 0.006 -0.002 24.063", "Si 0.001 1.922 25.426", "Si 1.928 5.769 26.794", "Si 1.928 0.003 28.147", "Si 3.855 3.844 29.509", "Si 3.859 0.002 18.615", "Si 3.858 1.926 19.977", "Si 5.782 5.775 21.338", "Si 5.780 -0.001 22.702", "Si 0.005 3.848 24.064", "Si 0.007 5.772 25.425", "Si 1.929 1.922 26.781", "Si 1.926 3.838 28.152", "Si 3.848 -0.007 29.513", "Si 0.009 3.852 18.615", "Si 0.008 5.776 19.977", "Si 1.932 1.925 21.338", "Si 1.931 3.848 22.702", "Si 3.855 -0.002 24.064", "Si 3.857 1.923 25.425", "Si 5.779 5.772 26.781", "Si 5.776 7.688 28.152", "Si -0.002 3.842 29.513", "Si 0.010 0.002 18.615", "Si 0.008 1.926 19.977", "Si 1.932 5.774 21.340", "Si 1.931 0.001 22.701", "Si 3.856 3.848 24.063", "Si 3.851 5.772 25.426", "Si 5.778 1.919 26.794", "Si 5.778 3.852 28.147", "Si 0.005 -0.005 29.509", "Si 3.829 5.765 30.875", "Si 5.771 1.904 32.279", "Si 5.777 3.892 33.576", "Si 0.016 0.007 34.948", "Si 7.343 1.905 36.366", "Si 3.870 1.921 30.871", "Si 5.776 5.771 32.189", "Si 5.762 7.633 33.616", "Si 7.671 3.826 34.983", "Si 0.278 5.784 36.328", "Ni 5.711 1.511 38.063", "Ni 5.641 5.404 40.013", "Ni 7.067 2.993 39.952", "Ni 7.149 6.713 38.418", "Si 4.907 7.123 38.496", "Si 7.265 0.743 39.878", "Si 0.269 5.192 39.936", "Si 5.413 3.681 38.493", "Ni 5.702 1.501 41.604", "Ni 5.645 5.414 43.167", "Ni 7.077 2.988 43.218", "Ni 7.123 6.811 41.546", "Si 4.842 7.041 41.595", "Si 7.313 0.703 43.198", "Si 0.212 5.178 43.202", "Si 5.453 3.766 41.587", "Si 5.757 5.413 37.058", "Si 7.679 1.916 30.875", "Si 1.922 5.754 32.279", "Si 1.927 0.042 33.577", "Si 3.866 3.857 34.947", "Si 3.494 5.755 36.365", "Si 0.021 5.770 30.871", "Si 1.927 1.921 32.189", "Si 1.912 3.784 33.616", "Si 3.821 7.676 34.983", "Si 4.127 1.934 36.328", "Ni 1.861 5.361 38.063", "Ni 1.791 1.555 40.013", "Ni 3.217 6.843 39.952", "Ni 3.299 2.863 38.418", "Si 1.058 3.274 38.496", "Si 3.416 4.592 39.878", "Si 4.119 1.342 39.936", "Si 1.563 7.531 38.493", "Ni 1.852 5.351 41.604", "Ni 1.795 1.564 43.167", "Ni 3.227 6.838 43.218", "Ni 3.274 2.961 41.546", "Si 0.992 3.191 41.595", "Si 3.464 4.552 43.198", "Si 4.061 1.329 43.202", "Si 1.604 7.615 41.587", "Si 1.907 1.563 37.058", "Ni 1.836 5.368 44.813", "Ni 1.794 1.559 46.457", "Ni 3.224 6.838 46.417", "Ni 3.272 2.939 44.824", "Si 1.011 3.174 44.820", "Si 3.465 4.565 46.432", "Si 4.068 1.321 46.430", "Si 1.603 7.654 44.816", "Ni 1.843 5.353 48.039", "Ni 1.795 1.554 49.633", "Ni 3.222 6.834 49.646", "Ni 3.274 2.944 48.051", "Si 0.991 3.185 48.040", "Si 3.461 4.565 49.681", "Si 4.069 1.315 49.676", "Si 1.602 7.620 48.042", "Ni 1.846 5.352 51.273", "Ni 1.801 1.547 52.890", "Ni 3.231 6.826 52.890", "Ni 3.276 2.932 51.273", "Si 1.002 3.167 51.273", "Si 3.466 4.553 52.890", "Si 4.075 1.312 52.890", "Si 1.611 7.626 51.273", "Ni 5.685 1.518 44.813", "Ni 5.644 5.409 46.457", "Ni 7.074 2.988 46.417", "Ni 7.122 6.789 44.824", "Si 4.860 7.024 44.820", "Si 7.315 0.715 46.432", "Si 0.219 5.170 46.430", "Si 5.453 3.804 44.816", "Ni 5.693 1.503 48.039", "Ni 5.645 5.404 49.633", "Ni 7.072 2.984 49.646", "Ni 7.124 6.794 48.051", "Si 4.840 7.035 48.040", "Si 7.311 0.716 49.681", "Si 0.220 5.164 49.676", "Si 5.452 3.770 48.042", "Ni 5.695 1.502 51.273", "Ni 5.651 5.397 52.890", "Ni 7.080 2.977 52.890", "Ni 7.125 6.782 51.273", "Si 4.851 7.017 51.273", "Si 7.315 0.703 52.890", "Si 0.225 5.162 52.890", "Si 5.460 3.776 51.273"], "doped": ["Si 3.556 3.858 7.533", "Si 3.904 5.784 8.817", "Si 5.826 1.961 10.177", "Si 5.790 3.892 11.538", "Si 0.016 0.064 12.899", "Si 0.020 1.996 14.260", "Si 1.945 5.867 15.623", "Si 1.946 0.100 16.984", "Si 3.557 0.009 7.531", "Si 3.905 1.933 8.817", "Si 5.825 5.810 10.177", "Si 5.790 0.043 11.538", "Si 0.016 3.914 12.899", "Si 0.020 5.845 14.261", "Si 1.945 2.017 15.621", "Si 1.946 3.948 16.983", "Si 7.407 3.858 7.530", "Si 0.055 5.782 8.818", "Si 1.976 1.961 10.177", "Si 1.941 3.892 11.538", "Si 3.866 0.064 12.899", "Si 3.870 1.995 14.261", "Si 5.795 5.867 15.623", "Si 5.796 0.100 16.985", "Si 7.406 0.008 7.533", "Si 0.055 1.934 8.817", "Si 1.976 5.810 10.178", "Si 1.941 0.043 11.538", "Si 3.866 3.913 12.899", "Si 3.870 5.845 14.261", "Si 5.795 2.017 15.622", "Si 5.796 3.948 16.985", "H 2.082 3.857 7.336", "H 4.118 3.859 6.159", "H 2.084 0.009 7.325", "H 4.127 0.008 6.159", "H 0.279 3.859 6.160", "H 5.935 3.858 7.322", "H 5.932 0.008 7.334", "H 0.270 0.008 6.159", "Si 3.871 3.970 18.345", "Si 3.872 5.902 19.704", "Si 5.798 2.075 21.071", "Si 5.798 4.010 22.431", "Si 0.022 0.173 23.789", "Si 0.022 2.110 25.136", "Si 1.954 5.986 26.523", "Si 1.947 0.231 27.874", "Si 3.865 4.057 29.217", "Si 3.871 0.123 18.346", "Si 3.872 2.054 19.710", "Si 5.796 5.924 21.065", "Si 5.797 0.154 22.428", "Si 0.022 4.038 23.793", "Si 0.022 5.965 25.168", "Si 1.940 2.131 26.496", "Si 1.944 4.051 27.862", "Si 3.866 0.293 29.239", "Si 0.023 3.970 18.347", "Si 0.024 5.902 19.708", "Si 1.948 2.075 21.075", "Si 1.950 4.010 22.436", "Si 3.877 0.175 23.796", "Si 3.880 2.107 25.157", "Si 5.797 5.983 26.539", "Si 5.806 7.926 27.895", "Si 0.042 4.071 29.252", "Si 0.022 0.121 18.347", "Si 0.024 2.053 19.710", "Si 1.950 5.924 21.069", "Si 1.951 0.154 22.434", "Si 3.877 4.028 23.798", "Si 3.879 5.959 25.163", "Si 5.813 2.129 26.513", "Si 5.811 4.050 27.887", "Si 0.039 0.220 29.257", "Si 3.858 6.022 30.493", "Si 5.836 2.231 31.993", "Si 5.791 4.211 33.318", "Si 0.010 -0.315 34.507", "Si 7.358 0.821 36.588", "Si 3.863 2.200 30.674", "Si 5.736 6.048 31.865", "Si 5.797 7.936 33.246", "Si 7.750 5.041 34.555", "Si 0.759 5.313 36.901", "Ni 5.588 1.272 38.096", "Ni 5.645 5.325 39.977", "Ni 7.134 2.939 39.874", "Ni 7.053 6.744 38.330", "Si 4.697 6.858 38.349", "Si 7.246 0.676 39.909", "Si 0.194 5.198 39.996", "Si 5.509 3.543 38.327", "Ni 5.702 1.436 41.601", "Ni 5.635 5.342 43.183", "Ni 7.071 2.931 43.208", "Ni 7.110 6.769 41.619", "Si 4.858 6.965 41.587", "Si 7.326 0.675 43.219", "Si 0.201 5.106 43.204", "Si 5.483 3.701 41.550", "Si 6.096 5.243 36.880", "Si 7.738 2.152 30.616", "Si 2.030 6.037 31.948", "Si 1.995 0.235 33.365", "Si 3.909 3.911 34.740", "Si 4.020 5.877 35.988", "Si 0.051 5.997 30.625", "Si 1.912 2.201 32.052", "Si 1.968 4.165 33.390", "Si 3.950 7.861 34.715", "Si 4.029 1.969 36.249", "Ni 2.839 5.450 37.892", "Ni 1.763 1.487 39.868", "Ni 3.194 6.712 40.074", "Ni 3.377 2.796 38.409", "Si 1.150 3.478 38.351", "Si 3.468 4.459 39.941", "Si 4.099 1.177 39.935", "Si 1.577 7.246 38.479", "Ni 1.811 5.278 41.615", "Ni 1.800 1.513 43.191", "Ni 3.217 6.779 43.180", "Ni 3.290 2.841 41.541", "Si 1.011 3.083 41.558", "Si 3.460 4.482 43.173", "Si 4.061 1.263 43.203", "Si 1.590 7.602 41.543", "Si 1.870 1.494 37.221", "Ni 1.838 5.317 44.794", "Ni 1.793 1.523 46.448", "Ni 3.218 6.798 46.433", "Ni 3.269 2.896 44.823", "Si 1.002 3.130 44.818", "Si 3.458 4.529 46.425", "Si 4.063 1.280 46.431", "Si 1.611 7.594 44.818", "Ni 1.839 5.328 48.047", "Ni 1.795 1.540 49.631", "Ni 3.226 6.822 49.640", "Ni 3.274 2.918 48.049", "Si 0.994 3.161 48.038", "Si 3.461 4.550 49.675", "Si 4.070 1.305 49.677", "Si 1.598 7.599 48.045", "Ni 1.846 5.352 51.273", "Ni 1.801 1.547 52.890", "Ni 3.231 6.826 52.890", "Ni 3.276 2.932 51.273", "Si 1.002 3.167 51.273", "Si 3.466 4.553 52.890", "Si 4.075 1.312 52.890", "Si 1.611 7.626 51.273", "Ni 5.678 1.469 44.817", "Ni 5.645 5.373 46.441", "Ni 7.072 2.954 46.426", "Ni 7.117 6.747 44.809", "Si 4.837 6.974 44.808", "Si 7.311 0.678 46.418", "Si 0.223 5.137 46.420", "Si 5.446 3.745 44.822", "Ni 5.691 1.478 48.035", "Ni 5.644 5.391 49.631", "Ni 7.073 2.970 49.641", "Ni 7.125 6.767 48.043", "Si 4.847 7.007 48.035", "Si 7.308 0.700 49.674", "Si 0.216 5.153 49.680", "Si 5.451 3.752 48.042", "Ni 5.695 1.502 51.273", "Ni 5.651 5.397 52.890", "Ni 7.080 2.977 52.890", "Ni 7.125 6.782 51.273", "Si 4.851 7.017 51.273", "Si 7.315 0.703 52.890", "Si 0.225 5.162 52.890", "Si 5.460 3.776 51.273", "Cl 7.118 2.520 35.201"]}, "notes_on_the_results": {"warnings": ["At the interface r²SCAN puts Cl 0.11 eV lower in place of Si, so the main values aren't those of its lowest site.", "At the interface, the listed site with Cl as an interstitial and an r²SCAN energy of +0.21 eV is lower in energy than the main one in the wider cell, and the lower density's values take it. In r²SCAN the main site lies 1.1 eV higher there than in the small cell, so its low energy may be only the dense sheet's.", "On one or more of the main sites, an atom beside Cl bonds to one beside its copy in the next cell. A lone dopant may not be able to take that form, so any values at the lower density are the better guide.", "Inside NiSi, r²SCAN puts Cl 1.64 eV lower in place of Si, so the main value from there isn't counted from its lowest site.", "Inside Si, a form with Cl in place of Si was set aside, in which an atom beside Cl bonds to one beside its copy in the next cell, as only a dense sheet allows. In this cell r²SCAN puts it 0.81 eV under the lowest site that is listed there, on the relaxations' k-mesh."]}, "run_times": ["r²SCAN relaxation in our DFT code, 57 runs (178 to 357 atoms): 169 to 1,625 s each on 16 vCPUs (AMD EPYC, Intel Xeon).", "search of the dopant's sites with the learned potential PET-MAD (178 atoms): 939 s on 16 vCPUs (AMD EPYC).", "r²SCAN single point in our DFT code, 29 runs (2 to 357 atoms): 3 to 747 s each on 16 vCPUs (AMD EPYC, Intel Xeon).", "run in our DFT code that needed a larger machine, 8 runs (179 atoms): 630 to 2,680 s each on 16 vCPUs (AMD EPYC, Intel Xeon).", "r²SCAN relaxation in our DFT code, 11 runs (179 to 357 atoms): 318 to 1,804 s each on 32 vCPUs (AMD EPYC).", "HSE06 single point in our DFT code, 5 runs (178 to 179 atoms): 438 to 993 s each on 60 vCPUs (AMD EPYC, Intel Xeon).", "HSE06 single point in our DFT code, 5 runs (178 to 179 atoms): 417 to 575 s each on 32 vCPUs (AMD EPYC).", "HSE06 single point in our DFT code (2 atoms): 7 s on 16 vCPUs (AMD EPYC).", "r²SCAN single point in our DFT code, 4 runs (356 to 357 atoms): 265 to 490 s each on 32 vCPUs (AMD EPYC).", "r²SCAN band edges of a bulk crystal in our DFT code, 2 runs (2 atoms): 5 s each on 16 vCPUs (AMD EPYC).", "HSE06 band edges of a bulk crystal in our DFT code (2 atoms): 7 s on 16 vCPUs (AMD EPYC)."]}